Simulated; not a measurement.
{"formula": "Nb5GaSi2", "space_group": "I4/mcm", "property": "orbital make-up of the electronic states", "method": {"name": "r²SCAN, with Löwdin's projections of the states", "program": "our DFT code", "known_error": "In our tests on 61 crystals, our DFT code and VASP agreed within 0.05 eV on a centre and 1 point on a share nine times in ten, but another choice of orbitals often changes a share by 10 to 60% of itself, and typically moves a centre by 0.1 eV, or by 0.3 for an early metal's d and 0.7 for a metal's p."}, "notes": ["Our DFT code projects the states on free atoms' orbitals, made orthogonal by Löwdin's method, and our own script averages over energy, so counts and shares are approximate.", "A shell's centre is the mean energy of the middle 80% of its filled states, over all its element's atoms, and its marks are the means around their 10% and 90% points. Its count includes its share of the bonds, so a formally empty shell has one too.", "Energies are from the Fermi level, and states are counted down to −17 eV. A shell may have gaps between its marks, so its centre is a mean and needn't be a level. Weight in a distant band can pull a mark far out, and the centre too.", "Densities of states are of both spins, and are converged to about 5%, except beside narrow peaks and in dips. Those at the Fermi level are averaged over about 0.1 eV, so beside a steep edge they take in its tail.", "The rest of the states lies in shells that aren't named, such as most elements' outer s, or in no orbital, as between the atoms. Most metals' empty p shells aren't projected on, so their neighbours' counts and shares take in part of that weight."], "caution": "The crystal's structure or ground state is in some doubt; see the notes after the results.", "values": {"filled_shells": {"Nb 4d": {"electrons_per_atom": 4.3, "centre_eV": -2.16, "lower_mark_eV": -5.4, "upper_mark_eV": -0.4}, "Ga 4s": {"electrons_per_atom": 1.0, "centre_eV": -7.24, "lower_mark_eV": -9.3, "upper_mark_eV": -3.0}, "Ga 4p": {"electrons_per_atom": 2.3, "centre_eV": -3.17, "lower_mark_eV": -7.2, "upper_mark_eV": -1.1}, "Si 3p": {"electrons_per_atom": 2.8, "centre_eV": -3.28, "lower_mark_eV": -5.0, "upper_mark_eV": -1.4}}, "states_at_the_fermi_level_per_eV_per_atom": 0.64, "mean_states_per_eV_per_atom_in_ranges_from_the_fermi_level": {"−1.5 to 0 eV": 0.83, "−0.3 to 0 eV": 0.75, "0 to 0.3 eV": 0.46, "0 to 1.5 eV": 0.5}, "shares_at_the_fermi_level_percent": {"Nb 4d": 85, "Si 3p": 5, "Ga 4p": 3, "the rest": 6}, "states_at_the_fermi_level_per_eV_per_atom_of_its_element": {"Nb 4d": 0.87, "Ga 4s": 0.018, "Ga 4p": 0.17, "Si 3p": 0.12}}, "structure": {"cell": {"a": 10.116, "c": 5.092}, "sites": [["Nb", "4b", 0, 0.5, 0.25], ["Nb", "16k", 0.0774, 0.2237, 0], ["Ga", "4a", 0, 0, 0.25], ["Si", "8h", 0.1638, 0.6638, 0]], "relaxed_in": "r²SCAN", "starting_structure": "a guess, made by putting other elements into another crystal's structure, and relaxing or resizing it with learned potentials"}, "ground_state": {"method": "r²SCAN", "program": "our DFT code", "energy_above_hull_meV_per_atom": 70, "magnetic_order": "none"}, "notes_on_the_results": {"notes": ["Within 1.5 eV of the Fermi level the density of states, per eV and atom and averaged over about 0.1 eV, is highest (1.22) at −1.30 eV. It stays above half of that from −1.63 to −0.78 eV, which reaches beyond those 1.5 eV. Within 1.5 eV of the Fermi level it is lowest (0.41) at +1.40 eV.", "The remaining notes are on the crystal's structure and ground state.", "The crystal lies 70 meV per atom above another structure of this formula, one from Alexandria in space group I4/mcm too but with its atoms arranged differently."]}, "run_times": {"this_property": ["Our DFT code, r²SCAN single point with density of states (16 atoms, 8×8×8 k-mesh, 15×15×15 k-mesh for the density of states): 81 s on 16 vCPUs (Intel Xeon)."]}}